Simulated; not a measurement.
{"formula": "YMgPtAg", "space_group": "F-43m", "property": "orbital make-up of the electronic states", "method": {"name": "r²SCAN, with Löwdin's projections of the states", "program": "our DFT code", "known_error": "In our tests on 61 crystals, our DFT code and VASP agreed within 0.05 eV on a centre and 1 point on a share nine times in ten, but another choice of orbitals often changes a share by 10 to 60% of itself, and typically moves a centre by 0.1 eV, or by 0.3 for an early metal's d and 0.7 for a metal's p."}, "notes": ["Our DFT code projects the states on free atoms' orbitals, made orthogonal by Löwdin's method, and our own script averages over energy, so counts and shares are approximate.", "A shell's centre is the mean energy of the middle 80% of its filled states, over all its element's atoms, and its marks are the means around their 10% and 90% points. Its count includes its share of the bonds, so a formally empty shell has one too.", "Energies are from the Fermi level, and states are counted down to −12 eV, or −17 for Y 4d. A shell may have gaps between its marks, so its centre is a mean and needn't be a level. Weight in a distant band can pull a mark far out, and the centre too.", "Densities of states are of both spins, and are converged to about 5%, except beside narrow peaks and in dips. Those at the Fermi level are averaged over about 0.1 eV, so beside a steep edge they take in its tail.", "The d shell of Y is wide enough to take in part of the neighbours' states, so its weight in the filled states and at the Fermi level can be too high.", "These states are calculated without spin–orbit coupling, which would split Pt 5d."], "caution": "Some of these results are doubtful; see the notes after them.", "values": {"filled_shells": {"Y 4d": {"electrons_per_atom": 2.4, "centre_eV": -2.59, "lower_mark_eV": -5.5, "upper_mark_eV": -0.2}, "Pt 5d": {"electrons_per_atom": 9.2, "centre_eV": -3.15, "lower_mark_eV": -4.1, "upper_mark_eV": -2.3}, "Ag 4d": {"electrons_per_atom": 9.8, "centre_eV": -5.45, "lower_mark_eV": -5.8, "upper_mark_eV": -4.5}}, "states_at_the_fermi_level_per_eV_per_atom": 0.6, "mean_states_per_eV_per_atom_in_ranges_from_the_fermi_level": {"−1.5 to 0 eV": 0.38, "−0.3 to 0 eV": 0.6, "0 to 0.3 eV": 0.54, "0 to 1.5 eV": 0.42}, "shares_at_the_fermi_level_percent": {"Y 4d": 45, "Pt 5d": 9, "Ag 4d": 2, "the rest": 44}, "states_at_the_fermi_level_per_eV_per_atom_of_its_element": {"Y 4d": 1.1, "Pt 5d": 0.21, "Ag 4d": 0.048}}, "structure": {"cell": {"a": 6.808}, "sites": [["Y", "4a", 0, 0, 0], ["Mg", "4b", 0.5, 0.5, 0.5], ["Pt", "4c", 0.25, 0.25, 0.25], ["Ag", "4d", 0.75, 0.75, 0.75]], "relaxed_in": "r²SCAN", "starting_structure": "a calculated one from the Alexandria database"}, "ground_state": {"method": "r²SCAN", "program": "our DFT code", "energy_above_hull_meV_per_atom": 82, "magnetic_order": "none"}, "notes_on_the_results": {"notes": ["Within 1.5 eV of the Fermi level the density of states, per eV and atom and averaged over about 0.1 eV, is highest (0.63) at −0.05 eV. It stays above half of that from −0.83 to +1.03 eV. Within 1.5 eV of the Fermi level it is lowest (0.18) at +1.35 eV.", "The rest of the states lies in shells that aren't named, such as most elements' outer s, or in no orbital, as between the atoms. At the Fermi level it is so large that the named shells are a poor description. Most metals' empty p shells aren't projected on, so their neighbours' counts and shares take in part of that weight."]}, "run_times": {"this_property": ["Our DFT code, r²SCAN single point with density of states (4 atoms, 9×9×9 k-mesh, 17×17×17 k-mesh for the density of states): 15 s on 4 vCPUs (AMD EPYC)."]}}